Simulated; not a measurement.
{"formula": "RbLiMgBr4", "space_group": "P2_1/m", "property": "band gap", "method": {"name": "HSE06, without phonons or spin–orbit coupling, but for the values that name the coupling", "program": "dft"}, "notes": ["Coordinates of k are in the reciprocal axes of the conventional cell."], "structure": {"cell": {"a": 6.521, "b": 7.52, "c": 8.987, "beta": 103.78}, "sites": [["Rb", "2e", 0.2249, 0.25, 0.074], ["Li", "2e", 0.3097, 0.25, 0.6633], ["Mg", "2e", 0.809, 0.25, 0.6582], ["Br", "2e", 0.4885, 0.25, 0.4455], ["Br", "2e", 0.6409, 0.25, 0.8867], ["Br", "4f", 0.0719, 0.0024, 0.7202]], "relaxed_in": "r²SCAN+rVV10", "starting_structure": "a calculated one from the Alexandria database"}, "values": {"band_gap_eV": 5.12, "gap_type": "indirect, but nearly direct", "valence_top_at": "zone-boundary point k = (0, 0, 0.5)", "conduction_bottom_at": "Γ", "least_direct_gap_eV": 5.15, "least_direct_gap_at": "Γ", "band_gap_with_spin_orbit_eV": 5.08}, "ground_state": {"method": "r²SCAN+rVV10", "program": "dft", "energy_above_hull_meV_per_atom": 67, "band_gap_eV": 4.55, "magnetic_order": "none"}, "notes_on_the_results": {"notes": ["The gap with spin–orbit coupling is HSE06's, less the 0.04 eV that the coupling takes from the gap in r²SCAN on this structure."], "on_the_method": {"known_error": "In our tests on ten ionic halides to which it gave 4 to 6 eV, HSE06 was 1.1 to 2.6 eV narrower than the measured band gap."}}, "run_times": {"this_property": ["HSE06 single point with band energies (14 atoms, 18 k-points, bands at 4 k-points): 15 s on 16 vCPUs (Intel Xeon).", "r²SCAN single point, 2 runs (14 atoms): 13 s (24 k-points) and 19 s (90 k-points) on 4 vCPUs (Intel Xeon).", "r²SCAN single point with band energies (14 atoms, 24 k-points, bands at 71 k-points): 7 s on 16 vCPUs (Intel Xeon).", "r²SCAN single point with band energies (14 atoms, 24 k-points, bands at 20 k-points): 18 s on 4 vCPUs (Intel Xeon).", "r²SCAN+SOC single point with band energies (14 atoms, 24 k-points, with a search for the band edges over many further k-points): 7 s on 16 vCPUs (AMD EPYC).", "Together these used 11 vCPU-minutes.", "Of these, the runs added for a study of the band edges with spin–orbit coupling (methods run: r²SCAN, r²SCAN+SOC) used 7.1 vCPU-minutes.", "A calculation may also rest on runs that weren't added for it."]}}